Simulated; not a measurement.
{"formula": "ScZrRh", "space_group": "Cmcm", "property": "electric field gradients and quadrupole couplings", "method": {"name": "r²SCAN", "program": "dft", "known_error": "In our tests on 74 crystals, 83 quadrupole couplings of various elements lay typically 10% from the measured ones, and within 25% four times in five, though small ones can be far off."}, "notes": ["The gradients are for atoms at rest. Vzz is the tensor's principal value of largest size. A coupling is the size of eQVzz/h, for the isotope's tabulated quadrupole moment Q (Stone, IAEA, INDC(NDS)-0833, 2021)."], "caution": "Some of these results are doubtful; see the notes after them.", "structure": {"cell": {"a": 3.342, "b": 14.271, "c": 4.777}, "sites": [["Sc", "4c", 0, 0.0751, 0.25], ["Zr", "4c", 0, 0.7705, 0.25], ["Rh", "4c", 0, 0.4212, 0.25]], "relaxed_in": "r²SCAN", "starting_structure": "a calculated one from the Alexandria database"}, "values": {"sites": {"Sc": {"Vzz_1e21_V_per_m2": -0.92, "asymmetry": 0.56, "Vzz_axis": "along c", "isotope": "45Sc", "quadrupole_coupling_size_MHz": 4.88, "highest_NQR_line_MHz": 1.01}, "Zr": {"Vzz_1e21_V_per_m2": 10.3, "asymmetry": 0.19, "isotope": "91Zr", "quadrupole_coupling_size_MHz": 43.6, "highest_NQR_line_MHz": 13.0}, "Rh": {"Vzz_1e21_V_per_m2": -4.53, "asymmetry": 0.03}}}, "ground_state": {"method": "r²SCAN", "program": "dft", "energy_above_hull_meV_per_atom": 67, "magnetic_order": "none"}, "notes_on_the_results": {"notes": ["At Zr and Rh, a coarser mesh of k-points may change the gradient by up to a quarter, or by 0.04 × 10²¹ V/m² where it is small."]}, "run_times": {"this_property": ["r²SCAN single point with electric field gradients, 2 runs (6 atoms): 9 s (1,760 k-points) and 14 s (3,456 k-points) on 16 vCPUs (AMD EPYC)."]}}